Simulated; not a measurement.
{"formula": "BaIrIn", "space_group": "P2_1/c", "property": "Bader charges", "method": {"name": "r²SCAN, with Bader's analysis of the density", "program": "our DFT code", "known_error": "In our tests on over 100 crystals, our DFT code's and VASP's mean charges of an element differed by 0.01 e in the median, and by about 0.3 e at most, in perchlorates, where our DFT code's match a calculation with all the electrons."}, "notes": ["A Bader charge is not an oxidation state: in a salt it's usually smaller, and in an alloy it also counts how the atoms share the space.", "Our own script averages the atoms' charges, and gives any maximum of the density on a bond between two like atoms of a non-metal or metalloid to those atoms.", "Electrons between the atoms, as in an electride, count as an atom's unless the density has a maximum there.", "The values leave out spin–orbit coupling."], "structure": {"cell": {"a": 7.161, "b": 6.791, "c": 9.26, "beta": 127.18}, "sites": [["Ba", "4e", 0.1886, 0.1333, 0.4053], ["Ir", "4e", 0.3718, 0.6059, 0.3544], ["In", "4e", 0.3168, 0.6499, 0.6164]], "relaxed_in": "r²SCAN", "starting_structure": "a calculated one from the Alexandria database"}, "values": {"mean_charges_e": {"Ba": 1.24, "Ir": -1.31, "In": 0.07}, "mean_basin_volumes_Å3": {"Ba": 29.2, "Ir": 30.8, "In": 29.7}}, "ground_state": {"method": "r²SCAN", "program": "our DFT code", "energy_above_hull_meV_per_atom": 96, "magnetic_order": "none"}, "notes_on_the_results": {"notes": ["The remaining notes are on the crystal's structure and ground state.", "Another structure of this formula, one from Alexandria in space group C2/m, lies 14 meV per atom below the crystal."]}, "run_times": {"this_property": ["Our DFT code, r²SCAN single point with Bader charges (12 atoms, 240 k-points): 33 s on 16 vCPUs (Intel Xeon)."]}}